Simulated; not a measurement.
{"formula": "Zr2Fe3Co", "space_group": "R-3m", "property": "magnetocrystalline anisotropy and orbital moments", "method": {"name": "r²SCAN with spin–orbit coupling, in the projected form, by second variation, summed by tetrahedra, without the spins' canting", "program": "dft", "known_error": "On 20 ferromagnetic metals in our tests, given their measured structures and orders, it had the measured easy direction for 16 and the anisotropy constant within a factor of two for 10, but another order can reverse its sign. r²SCAN has no unique form for spins that can tilt. On 60 random magnets with small cells, in the DFT code but with smearing, older PAW data and coarser k-meshes, the spin–orbit part in its multicollinear form, which we trust less, differed from the projected form's by a median of 21%, and had the other sign for 6."}, "notes": ["The anisotropy field is 2K/M, the magnetic hardness is √(K/μ₀M²), and the bound on the energy product is for a coercivity as large as that field.", "The anisotropy is for 0 K, and includes the dipolar energy. We haven't tested the orbital moments against measurements.", "The remaining notes are on the crystal's structure and ground state.", "r²SCAN puts the magnetic metals Cr, Fe and Co too low in energy beside many of their compounds, so one that has been made can seem unstable, most of all where that element is among its competing phases.", "r²SCAN can give a metal moments that are too large, or that the real one lacks, and can choose the wrong order."], "values": {"anisotropy_constant_MJ_per_m3": 0.43, "anisotropy_energy_meV_per_magnetic_atom": 0.06, "easy_axis": "c", "direction_is_clear_of_the_k_point_error": true, "anisotropy_field_T": 1.2, "magnetic_hardness_parameter": 0.8, "bound_on_the_energy_product_kJ_per_m3": 167, "spin_magnetisation_T": 0.92, "orbital_moments_μB": {"spins along c": {"Zr": -0.021, "Fe": 0.05, "Co": 0.085}, "spins along a": {"Zr": -0.021, "Fe": 0.052, "Co": 0.075}}}, "structure": {"cell": {"a": 5.02, "c": 12.193}, "sites": [["Zr", "6c", 0, 0, 0.3747], ["Fe", "9d", 0.5, 0, 0.5], ["Co", "3a", 0, 0, 0]], "relaxed_in": "r²SCAN", "starting_structure": "a calculated one from the Alexandria database"}, "ground_state": {"method": "r²SCAN", "program": "dft", "energy_above_hull_meV_per_atom": 24, "magnetic_order": "ferrimagnetic"}, "notes_on_the_results": {"notes": ["Spin–orbit coupling is added to the collinear state by second variation. In r²SCAN the spin moments within atomic spheres are Zr −0.61, Fe 2.59, Co 1.69 μB. The magnetic atoms are taken to be those of Fe and Co.", "The easy axis is c. Spins at right angles to it, along a, cost 0.060 meV per magnetic atom more, so K = 0.43 MJ/m³, to within about 0.02 from the k-points and how they are summed.", "In meV per magnetic atom, the energy along a less that along c is made of +0.080 from spin–orbit coupling in second variation with smearing, −0.003 from removing the smearing and −0.017 from the dipolar fields between the atoms (without a sample's shape). Half the change in each element's spin–orbit energy is Zr +0.051, Fe +0.047, Co −0.020. That splits what two elements cause together equally between them, and would add up to the first part if second order were exact.", "Orbital moments are means over a site's atoms, projected on orthogonalised (Löwdin) atomic orbitals, in second variation, and positive where parallel to the atom's spin.", "The dipolar part is summed over the spin density of the run without spin–orbit coupling. It leaves out each atom's field on itself, taking an atom to be all the points that lie nearest to it.", "In its projected form, r²SCAN sees the spin density only along the direction that is being tested, so a tilt of the spins away from that direction has no exchange field. Symmetry lets the spins cant when they lie along some of these directions. The projected form leaves out the energy of that canting, which can exceed the whole anisotropy, and reverse its sign.", "The finest k-mesh has 3,456 points. The directions' energies are summed on it by tetrahedra, which have no smearing but converge more slowly with the k-mesh. The density, the spin and orbital moments and the elements' shares have a Gaussian smearing of 0.1 eV. The PAW data and the cutoff, of 561 eV, are the defaults of the DFT code."]}, "run_times": {"this_property": ["r²SCAN single point (6 atoms, 432 k-points, spin-polarised): 16 s on 4 vCPUs (Intel Xeon).", "NumPy and SciPy, dipolar sum over the spin density: 3 s on 4 vCPUs (Intel Xeon).", "r²SCAN single point with force-theorem magnetic anisotropy, continued from the converged state (6 atoms, 432 k-points, 3,456-point k-mesh for the non-self-consistent bands, spin-polarised): 2.5 min on 4 vCPUs (Intel Xeon).", "Together these used 11 vCPU-minutes."]}}